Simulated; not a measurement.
{"formula": "MgO", "crystal": "MgO", "space_group": "Fm-3m", "property": "how much a point defect lowers the lattice thermal conductivity", "of": {"defect": "B on Mg's site", "site": "4a (0, 0, 0)", "charge": -1, "unpaired_electrons": 0, "guest's_distance_from_that_site_in_r²SCAN_Å": 0.67, "masses_amu": {"B": 10.8, "Mg": 24.3}, "1e20_per_cm3_as_percent_of_the_atoms": 0.092}, "series": ["Defects on Mg's site in MgO, at a charge of −1, as scatterers of heat", "B on Mg's site in MgO, at each charge, as a scatterer of heat", "B on Mg's site in different crystals, at a charge of −1, as a scatterer of heat"], "method": {"programs": "VASP 6.6.1 for the forces, phono3py 4.13 for three-phonon scattering and the Boltzmann equation, FourPhonon 1.3 for four-phonon scattering, and our own scripts for the sum over the three lowest branches, isotope scattering (by Tamura's formula), relaxations, force constants and T-matrix", "steps": ["The defect's spin and starting structure were taken from a separate search of ours in VASP, among several structures. By that search's energies in r²SCAN, set against HSE06's band edges, this is its stable charge for Fermi levels from 6.27 to 6.54 eV above the valence-band top, in a gap of 6.54 eV.", "It was relaxed in r²SCAN in supercells of 64 and 216 sites, and from r²SCAN's structure in HSE06 and in PBEsol in 64, each at that method's own lattice constants, in a uniform background charge. Since one k-point can distort a defect in the small supercell, r²SCAN relaxed it there with 4 symmetric ones, and the force that one alone then leaves was taken out of the other two methods' relaxations. Its distances and stretching constants are given for the large supercell in r²SCAN, and for the small one in the other two.", "In each of those, force constants were calculated for the guest and its first neighbours, and for any far-moved or spin-bearing atoms and their neighbours, by moves of ±0.02 Å, with symmetry used for equivalent atoms. In r²SCAN's small supercell that was done for the nearest 19 atoms, out to about the second neighbours, and every method takes the outer ones' part from there. HSE06 and PBEsol take the change from the small supercell to the large one from r²SCAN. Further out, to about 8 Å, the change in the force constants comes from the defect's strain and the pure crystal's third-order constants.", "Each phonon's rate of scattering is the T-matrix's, which holds to all orders for one defect in an endless crystal (after Mingo and others, 2010). It's averaged over the defect's orientations, multiplied by the concentration, and added to the phonon's other rates. A rate that is given for a frequency is a weighted mean over the phonons within about 12% of it, each scaled to it as the fourth power (or within about 20% and as the square, for the pure crystal's). So near a sharp resonance it can be far from the rate at that very frequency. Mass and bonds interfere, so their separate parts don't add up to the whole. A resonance here is a frequency at which one scattering channel's phase shift rises through an odd multiple of π/2, where that channel scatters as strongly as it can. It may be sharp or very broad, and is counted only if the shift goes on by at least 0.1π before it falls back. The shifts are found with the crystal's spectrum smoothed over about 0.2% of its highest frequency, so a resonance that needs a sharper feature of that spectrum, such as a flat band's edge, isn't counted. In 200 tests on coarser grids of frequencies and wavevectors, 96% gave the same result within 3%. In the others the lowest resonance moved by up to 60%, or was found on only one grid.", "The pure crystal was relaxed in each method, at 0 K and with no thermal expansion. HSE06's was relaxed in r²SCAN with the hybrid's change in the forces and stress added, as found in a supercell of 64 atoms.", "Its harmonic force constants come from moving each atom by ±0.02 Å, in r²SCAN in a supercell of 216 atoms. HSE06's and PBEsol's are those, plus the method's own difference from r²SCAN in 64 atoms. Each supercell has one k-point, away from Γ, and a cutoff of 420 eV. The dipoles' long-range part has VASP's Born charges in PBEsol, and the electronic permittivity in r²SCAN from our DFT code. It's multiplied by 1.01 in HSE06 and 0.92 in PBEsol, as fitted to their distant force constants.", "Its third- and fourth-order constants were fitted to the forces in small, randomly shaken supercells, in r²SCAN and in PBEsol. HSE06 has no fit of its own. It takes r²SCAN's, with the third order multiplied by 0.98, the ratio of the two methods' cubic forces in one shaken supercell.", "The conductivity is the lattice's alone, with three-phonon, four-phonon and natural isotope scattering, and is a mean over directions unless one is named. Relaxation times were summed over a mesh of 29,791 wavevectors, except in the three lowest branches, which our own script summed over 6,000 distinct ones that crowd towards Γ. There the three- and four-phonon rates are interpolated, with the three-phonon ones near Γ calculated on meshes two and four times as fine. For longer waves than were calculated, both are taken to fall as the square of the frequency. What the full solution of the Boltzmann equation adds to the relaxation times' result was taken from a mesh of 9,261 wavevectors, and the tunnelling between branches was added."], "known_error": "This method missed our pass mark against measurements at 300 K. For 11 impurities that give few free carriers, r²SCAN's added thermal resistivity is typically off by a factor of 1.6, either way, where the mark was 1.5. The worst three are off by 2.5 to 3, and the conductivity itself typically by 22%. Of 21 pairs of their samples that differ clearly, 15 are in the right order. A twelfth impurity gave no result. No oxide is in that check. It's much worse for dopants that give free carriers. For five in Si, 3C-SiC and GaN, the measured added resistivity is typically four times r²SCAN's, and can be far more, probably because the carriers' own scattering is left out. So these values aren't those of a crystal with that many free carriers. The change in the force constants is cut off beyond the nearest atoms, in every method alike. Against r²SCAN's own forces for a frozen sound wave, on ten dopants, that put the bonds' part of the scattering off by about 10% in the middle of the acoustic band, and by a typical factor of 1.5 (2.7 at worst) at the lowest frequencies tested, either way. Against published calculations of 12 defects, r²SCAN's added resistivity is within 40% for nine. For three shallow dopants it's about two to four times smaller than theirs, which we haven't explained."}, "results": {"r²SCAN": {"mean_conductivity_at_300_K_without_free_carriers_W_per_m_K": {"pure": 50.4, "1e17 per cm³": 50.3, "1e18 per cm³": 50.0, "1e19 per cm³": 47.1, "1e20 per cm³": 33.3, "1e21 per cm³": 13.7}, "defects_per_cm3_that_lower_it_by": {"a tenth": 1.7e+19, "half": 2.4e+20}, "with_1e20_defects_per_cm3": {"fall_at_300_K_percent": 34, "added_thermal_resistivity_at_300_K_m_K_per_kW": 10, "conductivity_at_300_K_with_part_of_the_scattering_W_per_m_K": {"the change of mass alone": 48.0, "the change of the bonds alone": 32.8}, "other_conductivities_W_per_m_K": {"at 200 K": {"pure": 81.8, "with_defects": 45.6}, "at 400 K": {"pure": 36.0, "with_defects": 26.4}, "at 600 K": {"pure": 22.3, "with_defects": 18.2}, "with boundaries that limit free paths to 20 nm, at 300 K": {"pure": 19.7, "with_defects": 15.1}, "with boundaries that limit free paths to 100 nm, at 300 K": {"pure": 32.9, "with_defects": 22.2}, "with boundaries that limit free paths to 1000 nm, at 300 K": {"pure": 44.2, "with_defects": 28.5}}, "below_which_half_of_the_heat_is_carried_by_relaxation_times_at_300_K": {"frequency_THz": {"pure": 6.9}, "free_path_nm": {"pure": 33}}, "mean_scattering_rates_of_phonons_at_300_K_per_ns": {"2 THz": {"by_the_defects": 1.1, "by_their_mass_alone": 0.026, "in_the_pure_crystal": 55}, "3 THz": {"by_the_defects": 7.8, "by_their_mass_alone": 0.13, "by_their_bonds_alone": 9.7, "in_the_pure_crystal": 140}, "4 THz": {"by_the_defects": 50, "by_their_mass_alone": 0.43, "by_their_bonds_alone": 140, "in_the_pure_crystal": 300}, "6 THz": {"by_the_defects": 180, "by_their_mass_alone": 2.2, "by_their_bonds_alone": 190, "in_the_pure_crystal": 330}, "8 THz": {"by_the_defects": 170, "by_their_mass_alone": 8.9, "by_their_bonds_alone": 170, "in_the_pure_crystal": 370}, "12 THz": {"by_the_defects": 210, "by_their_mass_alone": 15, "by_their_bonds_alone": 210, "in_the_pure_crystal": 540}}}, "lowest_resonance": {"frequency_THz": 4.8}, "the_guest's_neighbours": [{"to": "1 O", "stretching_constant_eV_per_Å2": 24.9}, {"to": "4 O", "distance_Å": 2.41, "stretching_constant_eV_per_Å2": 1.5}, {"to": "1 O", "distance_Å": 2.94}], "Mg's_neighbours_in_the_pure_crystal": [{"to": "6 O", "distance_Å": 2.1}], "principal_stiffnesses_against_moving_that_atom_alone_eV_per_Å2": {"B": [8.3, 8.3, 23.5], "Mg in the pure crystal": [12.3, 12.3, 12.3]}}, "HSE06": {"mean_conductivity_at_300_K_without_free_carriers_W_per_m_K": {"pure": 51.2, "1e17 per cm³": 51.2, "1e18 per cm³": 50.9, "1e19 per cm³": 48.0, "1e20 per cm³": 34.0, "1e21 per cm³": 14.0}, "defects_per_cm3_that_lower_it_by": {"a tenth": 1.7e+19, "half": 2.4e+20}, "with_1e20_defects_per_cm3": {"fall_at_300_K_percent": 34, "added_thermal_resistivity_at_300_K_m_K_per_kW": 9.9, "conductivity_at_300_K_with_part_of_the_scattering_W_per_m_K": {"the change of mass alone": 48.8, "the change of the bonds alone": 33.4}, "other_conductivities_W_per_m_K": {"at 200 K": {"pure": 83.3, "with_defects": 46.7}, "at 400 K": {"pure": 36.7, "with_defects": 26.9}, "at 600 K": {"pure": 22.6, "with_defects": 18.5}, "with boundaries that limit free paths to 20 nm, at 300 K": {"pure": 19.8, "with_defects": 15.2}, "with boundaries that limit free paths to 100 nm, at 300 K": {"pure": 33.2, "with_defects": 22.4}, "with boundaries that limit free paths to 1000 nm, at 300 K": {"pure": 44.8, "with_defects": 28.9}}, "below_which_half_of_the_heat_is_carried_by_relaxation_times_at_300_K": {"frequency_THz": {"pure": 6.8}, "free_path_nm": {"pure": 34}}, "mean_scattering_rates_of_phonons_at_300_K_per_ns": {"2 THz": {"by_the_defects": 1.1, "by_their_mass_alone": 0.027, "in_the_pure_crystal": 53}, "3 THz": {"by_the_defects": 7.5, "by_their_mass_alone": 0.14, "by_their_bonds_alone": 9.9, "in_the_pure_crystal": 130}, "4 THz": {"by_the_defects": 48, "by_their_mass_alone": 0.43, "by_their_bonds_alone": 130, "in_the_pure_crystal": 290}, "6 THz": {"by_the_defects": 190, "by_their_mass_alone": 2.2, "by_their_bonds_alone": 200, "in_the_pure_crystal": 330}, "8 THz": {"by_the_defects": 170, "by_their_mass_alone": 9.2, "by_their_bonds_alone": 170, "in_the_pure_crystal": 370}, "12 THz": {"by_the_defects": 220, "by_their_mass_alone": 15, "by_their_bonds_alone": 210, "in_the_pure_crystal": 540}}}, "lowest_resonance": {"frequency_THz": 4.7}, "the_guest's_neighbours": [{"to": "1 O"}, {"to": "4 O"}, {"to": "1 O", "distance_Å": 2.9, "stretching_constant_eV_per_Å2": 1.3}], "Mg's_neighbours_in_the_pure_crystal": [{"to": "6 O", "distance_Å": 2.1, "stretching_constant_eV_per_Å2": 1.3}], "principal_stiffnesses_against_moving_that_atom_alone_eV_per_Å2": {"B": [8.4, 8.4, 26.1], "Mg in the pure crystal": [12.3, 12.3, 12.3]}}, "PBEsol": {"mean_conductivity_at_300_K_without_free_carriers_W_per_m_K": {"pure": 50.5, "1e17 per cm³": 50.5, "1e18 per cm³": 50.2, "1e19 per cm³": 47.3, "1e20 per cm³": 33.4, "1e21 per cm³": 13.6}, "defects_per_cm3_that_lower_it_by": {"a tenth": 1.7e+19, "half": 2.3e+20}, "with_1e20_defects_per_cm3": {"fall_at_300_K_percent": 34, "added_thermal_resistivity_at_300_K_m_K_per_kW": 10, "conductivity_at_300_K_with_part_of_the_scattering_W_per_m_K": {"the change of mass alone": 48.0, "the change of the bonds alone": 32.9}, "other_conductivities_W_per_m_K": {"at 200 K": {"pure": 81.1, "with_defects": 45.3}, "at 400 K": {"pure": 36.2, "with_defects": 26.4}, "at 600 K": {"pure": 22.3, "with_defects": 18.1}, "with boundaries that limit free paths to 20 nm, at 300 K": {"pure": 20.0, "with_defects": 15.3}, "with boundaries that limit free paths to 100 nm, at 300 K": {"pure": 33.5, "with_defects": 22.5}, "with boundaries that limit free paths to 1000 nm, at 300 K": {"pure": 44.8, "with_defects": 28.8}}, "below_which_half_of_the_heat_is_carried_by_relaxation_times_at_300_K": {"frequency_THz": {"pure": 6.9}, "free_path_nm": {"pure": 30}}, "mean_scattering_rates_of_phonons_at_300_K_per_ns": {"2 THz": {"by_their_mass_alone": 0.029, "in_the_pure_crystal": 55}, "3 THz": {"by_the_defects": 7.6, "by_their_mass_alone": 0.15, "by_their_bonds_alone": 9.8, "in_the_pure_crystal": 150}, "4 THz": {"by_the_defects": 44, "by_their_mass_alone": 0.47, "by_their_bonds_alone": 140, "in_the_pure_crystal": 290}, "6 THz": {"by_the_defects": 180, "by_their_mass_alone": 2.4, "by_their_bonds_alone": 190, "in_the_pure_crystal": 310}, "8 THz": {"by_the_defects": 160, "by_their_mass_alone": 11, "by_their_bonds_alone": 160, "in_the_pure_crystal": 350}, "12 THz": {"by_the_defects": 210, "by_their_mass_alone": 14, "by_their_bonds_alone": 210, "in_the_pure_crystal": 550}}}, "lowest_resonance": {"frequency_THz": 4.8}, "the_guest's_neighbours": [{"to": "1 O"}, {"to": "4 O", "stretching_constant_eV_per_Å2": 0.7}, {"to": "1 O", "distance_Å": 2.87}], "Mg's_neighbours_in_the_pure_crystal": [{"to": "6 O", "distance_Å": 2.1, "stretching_constant_eV_per_Å2": 1.3}], "principal_stiffnesses_against_moving_that_atom_alone_eV_per_Å2": {"B": [7.1, 7.1, 21.6], "Mg in the pure crystal": [11.8, 11.8, 11.8]}}}, "structure": {"host": {"cell_in_Å": {"r²SCAN": {"a": 4.193}, "HSE06": {"a": 4.197}, "PBEsol": {"a": 4.208}}, "sites_in_r²SCAN": [["Mg", "4a", 0.0, 0.0, 0.0], ["O", "4b", 0.5, 0.5, 0.5]], "starting_structure": "a measured one from the Crystallography Open Database"}, "the_guest's_place_in_r²SCAN_as_fractions_of_the_cell": [0.16, 0.0, 0.0], "nearby_atoms_in_r²SCAN_in_Å_from_the_guest_with_x_along_a_and_y_in_the_plane_of_a_and_b": [["B", 0.0, 0.0, 0.0], ["O", 1.37, 0.0, 0.0], ["O", -0.64, 0.0, 2.32], ["O", -0.64, 2.32, 0.0], ["O", -0.64, -2.32, 0.0], ["O", -0.64, 0.0, -2.32], ["Mg", 1.39, 2.22, 0.0], ["Mg", 1.39, 0.0, 2.22], ["Mg", 1.39, -2.22, 0.0], ["Mg", 1.39, 0.0, -2.22], ["O", -2.94, 0.0, 0.0], ["Mg", -0.67, 2.05, -2.05], ["Mg", -0.67, -2.05, 2.05], ["Mg", -0.67, -2.05, -2.05], ["Mg", -0.67, 2.05, 2.05]]}, "notes": {"on all the methods": ["These values are for this defect alone, spread at random, with no clusters or precipitates. The higher concentrations may be far more than the crystal can dissolve.", "A charged defect comes with free carriers or with other defects that balance its charge, and their own scattering is left out, as is any heat that carriers conduct. For a shallow dopant, the free carriers can scatter more than the dopant does.", "The charge's pull on the ions is included only within the supercell. In 16 tests in r²SCAN, carrying it on to 11 Å by Coulomb's law typically raised the added resistivity by about 10% (from −4 to +21%), so it's probably a little low here, unless other charges screen that pull. The rates at the lowest frequencies typically rose by half, and at most nearly threefold, while some others fell. In 56 more tests it moved the lowest resonance by over 10% in about a tenth, and at most by a factor of two.", "In r²SCAN the guest has moved 0.7 Å off the site of the Mg that it replaces, so it isn't a plain substitution.", "Spin–orbit coupling is left out.", "In r²SCAN, the added resistivity at 1e20 per cm³ changes by 0.85% without the finest mesh of wavevectors, by relaxation times, and by 9.5% if the second neighbours' own force constants come from the strain alone.", "The pure crystal's own force constants and scattering rates were calculated once beforehand, in 138 core-hours, which the runs below leave out.", "VASP prints its BRMIX warning once in a charged cell's first, rough run, since that starts from neutral atoms' density. That one is harmless."]}, "run_times": ["r²SCAN relaxation in VASP, 3 runs (64 to 216 atoms): 270 to 1,699 s each on 32 vCPUs (AMD EPYC, Intel Xeon).", "r²SCAN relaxation in VASP (64 atoms): 52 s on 16 vCPUs (AMD EPYC).", "r²SCAN force constants in VASP (64 atoms): 1,067 s on 16 vCPUs (AMD EPYC).", "the change in the force constants, and the supercell's stability, 4 runs: 2 s each on 4 vCPUs (AMD EPYC, Intel Xeon).", "r²SCAN force constants in VASP, 2 runs (216 atoms): 1,925 to 3,420 s each on 32 vCPUs (AMD EPYC, Intel Xeon).", "the T-matrix, and the Boltzmann equation in phono3py, 3 runs: 439 to 465 s each on 16 vCPUs (AMD EPYC).", "the scattering's phase shifts, for any resonances, 3 runs: 71 to 88 s each on 16 vCPUs (AMD EPYC).", "HSE06 relaxation in VASP (64 atoms): 313 s on 16 vCPUs (AMD EPYC).", "HSE06 force constants in VASP (64 atoms): 1,382 s on 16 vCPUs (Intel Xeon).", "PBEsol relaxation in VASP (64 atoms): 62 s on 16 vCPUs (Intel Xeon).", "PBEsol force constants in VASP (64 atoms): 290 s on 16 vCPUs (Intel Xeon)."]}